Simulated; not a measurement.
{"formula": "C10H10N4PtS4", "space_group": "P-1", "property": "effective masses", "method": {"name": "r²SCAN+rVV10 without spin–orbit coupling or phonons, as the bare bands' conductivity masses, averaged over each edge's carriers at 300 K", "program": "The DFT code and BoltzTraP2 26.3.1"}, "notes": ["A carrier's mass is the harmonic mean over directions.", "The distance to the next band is the least at one k-point, among the states within 0.1 eV of the edge.", "A density-of-states mass gives the effective density of states at 300 K, and can lie under the conductivity mass where a band isn't parabolic.", "Spin–orbit coupling on its heavy atoms can change the masses markedly.", "Values are capped at 50 mₑ. A heavier mass is only rough, and the interpolation's noise can make it far too light.", "Coordinates of k are in the reciprocal axes of the conventional cell."], "caution": "Some of these results are doubtful; see the notes after them.", "structure": {"cell": {"a": 6.627, "b": 8.351, "c": 13.46, "alpha": 100.99, "beta": 104.11, "gamma": 96.26}, "sites": [["Pt", "1a", 0, 0, 0], ["Pt", "1d", 0.5, 0, 0], ["C", "2i", 0.0454, 0.5931, 0.2006], ["C", "2i", 0.0887, 0.3086, 0.1916], ["C", "2i", 0.094, 0.4753, 0.3601], ["C", "2i", 0.1128, 0.1686, 0.2427], ["C", "2i", 0.2033, 0.061, 0.4002], ["C", "2i", 0.2344, 0.3662, 0.4098], ["C", "2i", 0.3211, 0.8819, 0.6456], ["C", "2i", 0.3832, 0.9565, 0.7536], ["C", "2i", 0.4082, 0.2318, 0.7186], ["C", "2i", 0.4244, 0.1265, 0.7896], ["N", "2i", 0.0933, 0.4571, 0.25], ["N", "2i", 0.1735, 0.1963, 0.347], ["N", "2i", 0.2686, 0.8152, 0.5571], ["N", "2i", 0.3967, 0.3216, 0.6619], ["H", "2i", 0.0687, 0.5559, 0.6358], ["H", "2i", 0.0542, 0.7012, 0.2617], ["H", "2i", 0.0511, 0.9876, 0.3927], ["H", "2i", 0.1133, 0.4374, 0.854], ["H", "2i", 0.1584, 0.6192, 0.1563], ["H", "2i", 0.1541, 0.6037, 0.4008], ["H", "2i", 0.2205, 0.3659, 0.4887], ["H", "2i", 0.282, 0.1126, 0.4828], ["H", "2i", 0.2994, -0.02, 0.366], ["H", "2i", 0.3997, 0.4092, 0.4148], ["S", "2i", 0.0574, 0.2819, 0.0606], ["S", "2i", 0.0681, 0.974, 0.1695], ["S", "2i", 0.404, 0.822, 0.8375], ["S", "2i", 0.5025, 0.2221, 0.9217]], "relaxed_in": "r²SCAN+rVV10", "starting_structure": "a measured one from the Crystallography Open Database"}, "values": {"electron_mass_mₑ": 6.5, "electron_masses_by_direction_mₑ": {"at 13° from [1−10]": 3.8, "at 26° from the normal to the bc plane": 6.5, "at 4° from the normal to the ab plane": 22}, "electron_density_of_states_mass_mₑ": 7.2, "effective_density_of_conduction_states_at_300_K_per_cm3": 4.9e+20, "conduction_bottom_at": "zone-boundary point k = (0.5, −0.5, 0)", "distance_to_the_next_conduction_band_eV": 0.34, "hole_mass_mₑ": 30, "hole_masses_by_direction_mₑ": {"at 5° from a": 14, "at 24° from [01−1]": "over 50", "at 13° from [011]": "over 50"}, "hole_density_of_states_mass_mₑ": 13, "effective_density_of_valence_states_at_300_K_per_cm3": 1.1e+21, "valence_top_at": "zone-boundary point k = (0.5, 0, 0)", "distance_to_the_next_valence_band_eV": 0.05}, "ground_state": {"method": "r²SCAN+rVV10", "program": "dft", "energy_above_hull_meV_per_atom": 247, "magnetic_order": "none"}, "notes_on_the_results": {"notes": ["The valence band comes within 0.02 eV of its top at the zone-boundary point k = (0.5, −0.5, 0) too.", "Holes, whose edge lies at the zone-boundary point k = (0.5, 0, 0): 14.0 mₑ at 5° from a, 55 at 24° from [01−1] and 91 at 13° from [011], with a harmonic mean of 29.9. Their band comes within 0.02 eV of that edge at the zone-boundary point k = (0.5, −0.5, 0), where the gap counts as direct. Their density-of-states mass, with all bands and valleys, is 12.7 mₑ. At the edge's own wavevector, the next band lies 0.86 eV lower. Among the states within 0.1 eV of the edge, that vertical distance falls to about 0.05 eV.", "The gap of these bands, 0.45 eV, is well under HSE06's with spin–orbit coupling, 0.83, so their edges may be other states than the real ones, or have other shapes.", "The remaining notes are on the crystal's structure and ground state.", "In r²SCAN+rVV10, a gap as narrow as this crystal's is often half the real one, or less."], "on_the_method": {"known_error": "We have no test on crystals of molecules or on bands as narrow as its electrons' and holes', whose masses depend strongly on the functional, and whose real carriers often hop as small polarons."}}, "run_times": {"this_property": ["r²SCAN+rVV10 single point with band energies, 6 runs (58 atoms, 36 k-points): from 17 s (bands at 1 k-point) to 96 s (bands at 320 k-points) on 16 vCPUs, summing to 5.6 min.", "BoltzTraP2, band interpolation and Boltzmann transport (58 atoms, 4 bands, 564 irreducible k-points): 5 s on 4 vCPUs (Intel Xeon).", "Together these used 90 vCPU-minutes."]}}